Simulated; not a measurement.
{"material": "monolayer MoS₂ on Bi(01-12)", "family": "contacts to monolayer semiconductors", "design": {"channel": "MoS2", "contact": "Bi", "face": "(01-12)"}, "system": "monolayer MoS₂ on Bi(01-12)", "channel": "MoS₂", "contact": "Bi", "contact_structure": "arsenic type", "contact_face": "(01-12)", "method": "One unstrained sheet on a slab of the contact, relaxed in r²SCAN+rVV10 by our DFT code, with 0.1 eV of Gaussian smearing, from a structure that the learned potential PET-MAD had chosen and relaxed. The Fermi level and the electrostatic potential are from r²SCAN+rVV10 single points in our DFT code. The work of separation is from r²SCAN+rVV10 single points on the whole and its two parts, in our DFT code. The free sheet's HSE06 band edges, from our DFT code, with corrections for spin–orbit coupling and the k-mesh from r²SCAN+rVV10 in VASP 6.6.1 (our patched build), are placed by the electrostatic potential at the sheet's innermost atoms. The values are the cells' weighted mean. The sheet can shift the work function even of this contact's underside, so that is taken from a single point on each bare slab, with the contact's atoms left in place, in r²SCAN+rVV10 in our DFT code. The change in the vacuum level is counted from that bare underside too, so it includes any change that the sheet makes by moving the contact's top atoms.", "check_against_measurements": {"summary": "Against published spectra of 18 monolayers on clean conductors (such as those of Bruix et al.), hole barriers were 0.20 eV off (root mean square, and 0.64 at worst), and the change from one channel to another 0.13 eV off, while three monolayer transistors' electron barriers (Xing et al. and Liu et al.) were 0.16 to 0.63 eV under the calculated ones. The change from one contact to another is much less sure: in those spectra it was 0.23 eV off, no better than predicting no change (0.20), and in devices, mostly of thicker flakes that were calculated as one sheet, it was 0.34 eV off against 0.42, a gain that rests on one laboratory's series, with only 5 of 14 large calculated changes measured at half their size or more. One more measured contact gave no result, as its relaxation didn't settle. A later comparison, with one spectrum each of MoSSe, WSSe, PtTe₂, phosphorene, arsenene and PbI₂ (such as that of Sakano et al.), was worse: their hole barriers were 0.38 eV off (0.73 for phosphorene), and a change of channel 0.41 eV, against 0.73 for predicting none. Beyond those, only the dichalcogenides of Mo and W, PtSe₂, InSe and GaSe were compared. The other properties, the metallic compounds and most of the other contacts weren't.", "properties": {"electron barrier": {"bar": "missed, with an error of 0.23 eV in a change of contact in spectra, against 0.20 for predicting no change, though it met the bar in devices and, over all the spectra, for a change of channel", "least_change_taken_as_resolved": "0.45 eV"}, "hole barrier": {"bar": "missed, with an error of 0.23 eV in a change of contact in spectra, against 0.20 for predicting no change, though it met the bar in devices and, over all the spectra, for a change of channel", "least_change_taken_as_resolved": "0.45 eV"}}, "failed": {"a barrier's change between two contacts, against spectra": "an error in a change of 0.23 eV, against a bar of 0.40 and 0.20 for predicting no change, though it beat that against devices"}}, "limits": "This is an ideal, clean and static contact to an undoped sheet, unlike a metal that is evaporated straight onto one. The free sheet's edges are moved rigidly, which leaves out the contact's screening of the gap and the mixing of their states. Barriers read from transistors can be far lower. Only pure Fe, Co and Ni have spin, and no charge density wave is looked for, though a contact's free top layer can relax into one. A thin slab's work function and the change in its vacuum level swing with its thickness, and the sheet can settle differently on each slab. Here the two slabs' changes are 0.13 eV apart (3.1% of the work function).", "definitions": "The electron barrier is the sheet's conduction edge less the Fermi level, and the hole barrier the Fermi level less its valence edge. The spacing is between the two facing planes of atoms. The work of separation parts the two without letting either relax.", "free_sheet": {"structure": "2H", "lattice_A": [3.172, 3.172], "ionisation_energy_eV": 6.305, "electron_affinity_eV": 4.228}, "values": {"electron_barrier_eV": 0.372, "hole_barrier_eV": 1.705, "work_function_of_slab_underside_eV": 4.164, "vacuum_level_change_on_adding_sheet_eV": 0.444, "rigid_work_of_separation_J_per_m2": 0.362, "spacing_between_outer_planes_A": 3.292}, "cells": [{"contact_thickness": "6 planes", "contact_strains": [0.0131, -0.0061], "area_A2": 130.73, "weight": 0.5, "values": {"electron_barrier_eV": 0.528, "hole_barrier_eV": 1.55, "work_function_of_slab_underside_eV": 4.261, "vacuum_level_change_on_adding_sheet_eV": 0.508, "rigid_work_of_separation_J_per_m2": 0.367, "spacing_between_outer_planes_A": 3.359}, "largest_force_eV_per_A": 0.03, "structure_from_learned_potential": {"cell_A": [[-9.517, 0.0, 0.0], [4.758, -13.736, 0.0], [0.0, 0.0, 26.96]], "symbols": ["Mo", "S", "S", "Mo", "S", "S", "Mo", "S", "S", "Mo", "S", "S", "Mo", "S", "S", "Mo", "S", "S", "Mo", "S", "S", "Mo", "S", "S", "Mo", "S", "S", "Mo", "S", "S", "Mo", "S", "S", "Mo", "S", "S", "Mo", "S", "S", "Mo", "S", "S", "Mo", "S", "S", "Bi", "Bi", "Bi", "Bi", "Bi", "Bi", "Bi", "Bi", "Bi", "Bi", "Bi", "Bi", "Bi", "Bi", "Bi", "Bi", "Bi", "Bi", "Bi", "Bi", "Bi", "Bi", "Bi", "Bi", "Bi", "Bi", "Bi", "Bi", "Bi", "Bi", "Bi", "Bi", "Bi", "Bi", "Bi", "Bi"], "positions_A": [[-10.526, -11.454, 18.389], [-10.524, -9.622, 19.949], [-10.527, -9.621, 16.842], [-12.109, -8.703, 18.394], [-12.11, -6.874, 19.958], [-12.108, -6.868, 16.848], [-13.696, -5.959, 18.401], [-13.698, -4.125, 19.959], [-13.693, -4.126, 16.854], [-15.284, -3.212, 18.397], [-15.282, -1.377, 19.951], [-15.28, -1.386, 16.838], [-7.349, -11.447, 18.39], [-7.352, -9.619, 19.949], [-7.35, -9.613, 16.834], [-8.938, -8.706, 18.39], [-8.938, -6.875, 19.954], [-8.937, -6.868, 16.848], [-10.526, -5.954, 18.399], [-10.524, -4.124, 19.96], [-10.527, -4.119, 16.851], [-12.11, -3.205, 18.402], [-12.111, -1.372, 19.955], [-12.108, -1.377, 16.841], [-13.695, -0.464, 18.39], [-13.696, 1.37, 19.947], [-13.693, 1.371, 16.843], [-4.178, -11.453, 18.389], [-4.18, -9.621, 19.95], [-4.177, -9.617, 16.846], [-5.767, -8.702, 18.392], [-5.767, -6.875, 19.956], [-5.763, -6.869, 16.842], [-7.35, -5.956, 18.398], [-7.352, -4.126, 19.957], [-7.351, -4.128, 16.842], [-8.937, -3.212, 18.399], [-8.937, -1.375, 19.952], [-8.936, -1.383, 16.847], [-10.525, -0.46, 18.392], [-10.524, 1.372, 19.949], [-10.523, 1.374, 16.835], [-7.35, -0.465, 18.391], [-7.351, 1.368, 19.948], [-7.351, 1.365, 16.835], [-5.11, 0.008, 13.416], [-0.348, 0.01, 13.417], [-5.121, -4.562, 13.42], [-0.339, -4.581, 13.41], [-5.126, -9.156, 13.421], [-0.34, -9.137, 13.411], [-3.122, -2.276, 13.448], [-7.878, -2.285, 13.445], [-3.144, -6.86, 13.449], [1.66, -6.859, 13.469], [-3.124, -11.435, 13.442], [1.636, -11.432, 13.435], [2.12, -11.447, 10.289], [-2.638, -11.447, 10.289], [-2.638, -2.289, 10.289], [-7.397, -2.289, 10.289], [-2.638, -6.868, 10.289], [2.12, -6.868, 10.289], [-0.587, 0.0, 10.232], [-5.346, 0.0, 10.232], [-0.587, -4.579, 10.232], [-5.346, -4.579, 10.232], [-0.587, -9.158, 10.232], [-5.346, -9.158, 10.232], [-5.276, -9.158, 7.0], [-0.518, -9.158, 7.0], [-0.518, 0.0, 7.0], [-5.276, 0.0, 7.0], [-0.518, -4.579, 7.0], [-5.276, -4.579, 7.0], [-3.225, -11.447, 7.127], [1.533, -11.447, 7.127], [-7.984, -2.289, 7.127], [-3.225, -2.289, 7.127], [1.533, -6.868, 7.127], [-3.225, -6.868, 7.127]]}, "structure_after_dft": {"cell_A": [[-9.517, 0.0, 0.0], [4.758, -13.736, 0.0], [0.0, 0.0, 26.96]], "symbols": ["Mo", "S", "S", "Mo", "S", "S", "Mo", "S", "S", "Mo", "S", "S", "Mo", "S", "S", "Mo", "S", "S", "Mo", "S", "S", "Mo", "S", "S", "Mo", "S", "S", "Mo", "S", "S", "Mo", "S", "S", "Mo", "S", "S", "Mo", "S", "S", "Mo", "S", "S", "Mo", "S", "S", "Bi", "Bi", "Bi", "Bi", "Bi", "Bi", "Bi", "Bi", "Bi", "Bi", "Bi", "Bi", "Bi", "Bi", "Bi", "Bi", "Bi", "Bi", "Bi", "Bi", "Bi", "Bi", "Bi", "Bi", "Bi", "Bi", "Bi", "Bi", "Bi", "Bi", "Bi", "Bi", "Bi", "Bi", "Bi", "Bi"], "positions_A": [[-10.523, -11.452, 18.376], [-10.521, -9.619, 19.933], [-10.526, -9.621, 16.819], [-12.109, -8.703, 18.379], [-12.11, -6.87, 19.934], [-12.106, -6.87, 16.822], [-13.695, -5.956, 18.374], [-13.697, -4.125, 19.934], [-13.691, -4.123, 16.824], [-15.281, -3.211, 18.372], [-15.282, -1.379, 19.928], [-15.281, -1.381, 16.809], [-7.35, -11.448, 18.373], [-7.35, -9.617, 19.927], [-7.349, -9.616, 16.806], [-8.937, -8.704, 18.371], [-8.934, -6.872, 19.93], [-8.941, -6.87, 16.818], [-10.523, -5.952, 18.379], [-10.52, -4.121, 19.935], [-10.526, -4.12, 16.821], [-12.109, -3.204, 18.382], [-12.11, -1.372, 19.933], [-12.107, -1.373, 16.816], [-13.696, -0.461, 18.372], [-13.694, 1.37, 19.931], [-13.696, 1.373, 16.819], [-4.177, -11.451, 18.371], [-4.18, -9.62, 19.932], [-4.175, -9.617, 16.822], [-5.764, -8.702, 18.371], [-5.766, -6.871, 19.927], [-5.762, -6.871, 16.804], [-7.35, -5.957, 18.369], [-7.35, -4.127, 19.927], [-7.35, -4.126, 16.806], [-8.936, -3.21, 18.374], [-8.936, -1.378, 19.931], [-8.939, -1.378, 16.82], [-10.523, -0.458, 18.376], [-10.522, 1.374, 19.929], [-10.523, 1.373, 16.809], [-7.35, -0.465, 18.372], [-7.352, 1.367, 19.929], [-7.348, 1.366, 16.813], [-5.062, 0.002, 13.459], [-0.304, -0.0, 13.458], [-5.075, -4.583, 13.464], [-0.299, -4.584, 13.452], [-5.076, -9.157, 13.457], [-0.299, -9.155, 13.446], [-3.086, -2.291, 13.394], [-7.836, -2.293, 13.396], [-3.087, -6.868, 13.393], [1.691, -6.872, 13.4], [-3.086, -11.443, 13.392], [1.683, -11.446, 13.391], [2.12, -11.447, 10.269], [-2.638, -11.447, 10.269], [-2.638, -2.289, 10.269], [-7.397, -2.289, 10.269], [-2.638, -6.868, 10.269], [2.12, -6.868, 10.269], [-0.587, 0.0, 10.302], [-5.346, 0.0, 10.302], [-0.587, -4.579, 10.302], [-5.346, -4.579, 10.302], [-0.587, -9.158, 10.302], [-5.346, -9.158, 10.302], [-5.276, -9.158, 7.148], [-0.518, -9.158, 7.148], [-0.518, 0.0, 7.148], [-5.276, 0.0, 7.148], [-0.518, -4.579, 7.148], [-5.276, -4.579, 7.148], [-3.225, -11.447, 7.12], [1.533, -11.447, 7.12], [-7.984, -2.289, 7.12], [-3.225, -2.289, 7.12], [1.533, -6.868, 7.12], [-3.225, -6.868, 7.12]]}}, {"contact_thickness": "8 planes", "contact_strains": [0.0131, -0.0061], "area_A2": 130.73, "weight": 0.5, "values": {"electron_barrier_eV": 0.217, "hole_barrier_eV": 1.861, "work_function_of_slab_underside_eV": 4.066, "vacuum_level_change_on_adding_sheet_eV": 0.38, "rigid_work_of_separation_J_per_m2": 0.357, "spacing_between_outer_planes_A": 3.225}, "largest_force_eV_per_A": 0.029, "structure_from_learned_potential": {"cell_A": [[-9.517, 0.0, 0.0], [4.758, -13.736, 0.0], [0.0, 0.0, 30.188]], "symbols": ["Mo", "S", "S", "Mo", "S", "S", "Mo", "S", "S", "Mo", "S", "S", "Mo", "S", "S", "Mo", "S", "S", "Mo", "S", "S", "Mo", "S", "S", "Mo", "S", "S", "Mo", "S", "S", "Mo", "S", "S", "Mo", "S", "S", "Mo", "S", "S", "Mo", "S", "S", "Mo", "S", "S", "Bi", "Bi", "Bi", "Bi", "Bi", "Bi", "Bi", "Bi", "Bi", "Bi", "Bi", "Bi", "Bi", "Bi", "Bi", "Bi", "Bi", "Bi", "Bi", "Bi", "Bi", "Bi", "Bi", "Bi", "Bi", "Bi", "Bi", "Bi", "Bi", "Bi", "Bi", "Bi", "Bi", "Bi", "Bi", "Bi", "Bi", "Bi", "Bi", "Bi", "Bi", "Bi", "Bi", "Bi", "Bi", "Bi", "Bi", "Bi"], "positions_A": [[-4.013, -16.802, 21.628], [-4.014, -14.968, 23.184], [-4.012, -14.97, 20.078], [-5.6, -14.05, 21.625], [-5.6, -12.219, 23.181], [-5.596, -12.216, 20.068], [-7.184, -11.303, 21.622], [-7.185, -9.474, 23.181], [-7.187, -9.469, 20.067], [-8.772, -8.56, 21.627], [-8.769, -6.727, 23.184], [-8.775, -6.727, 20.077], [-0.843, -16.804, 21.624], [-0.84, -14.971, 23.183], [-0.839, -14.974, 20.072], [-2.425, -14.057, 21.627], [-2.429, -12.223, 23.185], [-2.424, -12.227, 20.078], [-4.012, -11.307, 21.625], [-4.016, -9.474, 23.182], [-4.008, -9.472, 20.076], [-5.601, -8.558, 21.622], [-5.6, -6.729, 23.182], [-5.594, -6.727, 20.069], [-7.184, -5.813, 21.623], [-7.185, -3.982, 23.183], [-7.187, -3.984, 20.07], [2.332, -16.797, 21.628], [2.331, -14.965, 23.184], [2.332, -14.964, 20.073], [0.745, -14.054, 21.625], [0.748, -12.221, 23.182], [0.744, -12.219, 20.076], [-0.842, -11.308, 21.629], [-0.841, -9.474, 23.188], [-0.844, -9.477, 20.081], [-2.426, -8.558, 21.631], [-2.428, -6.725, 23.188], [-2.422, -6.723, 20.083], [-4.013, -5.813, 21.628], [-4.015, -3.979, 23.184], [-4.01, -3.98, 20.077], [-0.84, -5.808, 21.631], [-0.841, -3.976, 23.188], [-0.841, -3.973, 20.078], [-5.004, 0.001, 16.621], [-0.245, 0.004, 16.621], [-5.011, -4.574, 16.622], [-0.248, -4.586, 16.623], [-5.025, -9.164, 16.623], [-0.242, -9.146, 16.621], [-2.968, -2.29, 16.637], [-7.732, -2.29, 16.634], [-2.985, -6.876, 16.637], [1.804, -6.862, 16.64], [-2.97, -11.436, 16.634], [1.788, -11.446, 16.633], [2.12, -11.447, 13.602], [-2.638, -11.447, 13.602], [-2.638, -2.289, 13.602], [-7.397, -2.289, 13.602], [-2.638, -6.868, 13.602], [2.12, -6.868, 13.602], [-0.587, 0.0, 13.585], [-5.346, 0.0, 13.585], [-0.587, -4.579, 13.585], [-5.346, -4.579, 13.585], [-0.587, -9.158, 13.585], [-5.346, -9.158, 13.585], [-5.276, -9.158, 10.039], [-0.518, -9.158, 10.039], [-0.518, 0.0, 10.039], [-5.276, 0.0, 10.039], [-0.518, -4.579, 10.039], [-5.276, -4.579, 10.039], [-3.225, -11.447, 10.052], [1.533, -11.447, 10.052], [-7.984, -2.289, 10.052], [-3.225, -2.289, 10.052], [1.533, -6.868, 10.052], [-3.225, -6.868, 10.052], [-3.156, -6.868, 7.031], [1.602, -6.868, 7.031], [-3.156, -11.447, 7.031], [1.602, -11.447, 7.031], [-7.914, -2.289, 7.031], [-3.156, -2.289, 7.031], [-1.105, -9.158, 7.0], [-5.863, -9.158, 7.0], [-5.863, 0.0, 7.0], [-1.105, 0.0, 7.0], [-5.863, -4.579, 7.0], [-1.105, -4.579, 7.0]]}, "structure_after_dft": {"cell_A": [[-9.517, 0.0, 0.0], [4.758, -13.736, 0.0], [0.0, 0.0, 30.188]], "symbols": ["Mo", "S", "S", "Mo", "S", "S", "Mo", "S", "S", "Mo", "S", "S", "Mo", "S", "S", "Mo", "S", "S", "Mo", "S", "S", "Mo", "S", "S", "Mo", "S", "S", "Mo", "S", "S", "Mo", "S", "S", "Mo", "S", "S", "Mo", "S", "S", "Mo", "S", "S", "Mo", "S", "S", "Bi", "Bi", "Bi", "Bi", "Bi", "Bi", "Bi", "Bi", "Bi", "Bi", "Bi", "Bi", "Bi", "Bi", "Bi", "Bi", "Bi", "Bi", "Bi", "Bi", "Bi", "Bi", "Bi", "Bi", "Bi", "Bi", "Bi", "Bi", "Bi", "Bi", "Bi", "Bi", "Bi", "Bi", "Bi", "Bi", "Bi", "Bi", "Bi", "Bi", "Bi", "Bi", "Bi", "Bi", "Bi", "Bi", "Bi", "Bi"], "positions_A": [[-4.009, -16.799, 21.588], [-4.009, -14.971, 23.154], [-4.015, -14.961, 20.042], [-5.594, -14.046, 21.604], [-5.596, -12.212, 23.148], [-5.594, -12.222, 20.026], [-7.182, -11.304, 21.586], [-7.18, -9.473, 23.14], [-7.184, -9.47, 20.022], [-8.77, -8.558, 21.59], [-8.762, -6.729, 23.155], [-8.782, -6.722, 20.049], [-0.837, -16.802, 21.584], [-0.836, -14.977, 23.149], [-0.836, -14.968, 20.028], [-2.422, -14.058, 21.599], [-2.425, -12.222, 23.152], [-2.417, -12.232, 20.047], [-4.008, -11.305, 21.588], [-4.013, -9.474, 23.145], [-4.004, -9.471, 20.03], [-5.595, -8.557, 21.584], [-5.598, -6.73, 23.145], [-5.592, -6.724, 20.023], [-7.182, -5.814, 21.588], [-7.18, -3.981, 23.14], [-7.184, -3.984, 20.024], [2.335, -16.795, 21.593], [2.334, -14.966, 23.154], [2.34, -14.957, 20.045], [0.747, -14.053, 21.598], [0.752, -12.218, 23.15], [0.743, -12.225, 20.042], [-0.838, -11.306, 21.598], [-0.835, -9.473, 23.151], [-0.84, -9.475, 20.032], [-2.422, -8.558, 21.599], [-2.427, -6.726, 23.162], [-2.413, -6.721, 20.064], [-4.01, -5.81, 21.597], [-4.012, -3.976, 23.146], [-4.004, -3.982, 20.032], [-0.837, -5.804, 21.614], [-0.836, -3.967, 23.154], [-0.839, -3.979, 20.034], [-4.983, 0.006, 16.456], [-0.228, -0.004, 16.454], [-5.004, -4.58, 16.446], [-0.226, -4.585, 16.457], [-5.015, -9.16, 16.442], [-0.229, -9.152, 16.456], [-2.98, -2.305, 16.812], [-7.724, -2.291, 16.82], [-2.994, -6.876, 16.796], [1.804, -6.872, 16.816], [-2.984, -11.427, 16.806], [1.795, -11.441, 16.816], [2.12, -11.447, 13.789], [-2.638, -11.447, 13.789], [-2.638, -2.289, 13.789], [-7.397, -2.289, 13.789], [-2.638, -6.868, 13.789], [2.12, -6.868, 13.789], [-0.587, 0.0, 13.424], [-5.346, 0.0, 13.424], [-0.587, -4.579, 13.424], [-5.346, -4.579, 13.424], [-0.587, -9.158, 13.424], [-5.346, -9.158, 13.424], [-5.276, -9.158, 9.912], [-0.518, -9.158, 9.912], [-0.518, 0.0, 9.912], [-5.276, 0.0, 9.912], [-0.518, -4.579, 9.912], [-5.276, -4.579, 9.912], [-3.225, -11.447, 10.293], [1.533, -11.447, 10.293], [-7.984, -2.289, 10.293], [-3.225, -2.289, 10.293], [1.533, -6.868, 10.293], [-3.225, -6.868, 10.293], [-3.156, -6.868, 7.284], [1.602, -6.868, 7.284], [-3.156, -11.447, 7.284], [1.602, -11.447, 7.284], [-7.914, -2.289, 7.284], [-3.156, -2.289, 7.284], [-1.105, -9.158, 6.88], [-5.863, -9.158, 6.88], [-5.863, 0.0, 6.88], [-1.105, 0.0, 6.88], [-5.863, -4.579, 6.88], [-1.105, -4.579, 6.88]]}}], "notes_on_the_results": {"notes": ["in the first cell, the slab no longer has its crystal's structure, since two of its planes that were built 0.21 Å apart are now nearly level (0.03 Å apart)", "in the second cell, the slab no longer has its crystal's structure, since two of its planes that were built 0.21 Å apart have changed places, and lie 0.38 Å apart"]}, "run_times": ["starting structure from the learned potential PET-MAD, 2 runs (81 to 93 atoms): 38 to 43 s each on 16 vCPUs (Intel Xeon).", "r²SCAN+rVV10 relaxation in our DFT code, 2 runs (81 to 93 atoms): 607 to 1,301 s each on 16 vCPUs (AMD EPYC).", "r²SCAN+rVV10 single point in our DFT code, 2 runs (81 to 93 atoms): 178 to 184 s each on 60 vCPUs (AMD EPYC).", "r²SCAN+rVV10 single points on the whole and its two parts in our DFT code (81 atoms): 131 s on 16 vCPUs (AMD EPYC).", "r²SCAN+rVV10 single points on the whole and its two parts in our DFT code (93 atoms): 312 s on 16 vCPUs (AMD EPYC).", "single point in r²SCAN+rVV10, in our DFT code, 2 runs (36 to 48 atoms): 36 to 84 s each on 16 vCPUs (AMD EPYC, Intel Xeon)."]}